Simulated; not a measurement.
{"formula": "Rb3NaAg2Sb2", "space_group": "Pm", "property": "relaxed structure and formation energy", "method": {"name": "r²SCAN+rVV10", "program": "dft"}, "notes": ["A learned potential took the relaxation's first steps, and DFT finished it. No distortion of lower symmetry was looked for, except any that an order of spins or orbitals brings, so the crystal may be unstable against one.", "The values with spin–orbit coupling rest on a further run, with no atom moved. All the others leave it out.", "The hull is built from a list of measured and predicted phases of these elements, in the same method. Most of those were relaxed by a learned potential and then loosely by DFT, which in a few left the potential's cell as it was.", "In our tests the cohesive energies of 22 transition metals missed by 0.4 eV per atom on average, and a compound carries its elements' errors in proportion.", "A label such as Rb1 counts that element's sites, in the structure's order.", "The formation energy is relative to bcc Rb, bcc Na, fcc Ag and rhombohedral Sb.", "Our list of phases has no other structure of this formula, so none was compared.", "The gap in r²SCAN+rVV10 is typically 20 to 30% too narrow, by our tests."], "values": {"formation_energy_eV_per_atom": -0.428, "energy_above_hull_meV_per_atom": 29, "cohesive_energy_eV_per_atom": 2.37, "band_gap_eV": 1.25, "gap_is_direct": false, "least_direct_gap_eV": 1.42, "density_g_per_cm3": 4.46, "volume_Å3_per_atom": 34.37, "magnetic_order": "none", "formation_energy_with_spin_orbit_eV_per_atom": -0.428, "band_gap_with_spin_orbit_eV": 1.23, "least_direct_gap_with_spin_orbit_eV": 1.38, "dimensions_of_bonding": 3, "is_polar": true, "nearest_neighbours_Å": {"Ag–Sb": 2.69, "Na–Sb": 3.44, "Rb–Sb": 3.53, "Rb–Na": 3.6, "Rb–Rb": 3.68}, "neighbours": {"Rb1": "4 Rb (1 at 3.68, 2 at 3.95 and 1 at 4.18 Å), 4 Sb (1 at 3.73, 1 at 3.76 and 2 at 3.89 Å), 4 Ag (2 at 3.77 and 2 at 3.83 Å) and 2 Na at 4.00 Å", "Rb2": "4 Sb (1 at 3.53, 2 at 3.54 and 1 at 3.56 Å), 4 Rb (1 at 3.68, 2 at 3.97 and 1 at 4.18 Å), 2 Na at 3.89 Å and 4 Ag (2 at 3.90 and 2 at 4.16 Å)", "Rb3": "2 Na at 3.60 and 4.17 Å, 4 Ag (2 at 3.71 and 2 at 3.82 Å), 4 Sb (2 at 3.78, 1 at 3.79 and 1 at 3.87 Å) and 4 Rb (2 at 3.95 and 2 at 3.97 Å)", "Na": "4 Sb (1 at 3.44, 2 at 3.50 and 1 at 3.82 Å), 6 Rb at 3.60 to 4.17 Å and 2 Ag at 3.68 Å", "Ag": "2 Sb at 2.69 and 2.70 Å (174° apart), 2 Ag at 3.02 and 3.15 Å, 1 Na at 3.68 Å and 6 Rb at 3.71 to 4.16 Å", "Sb1 and Sb2": "2 Ag at 2.69 to 2.70 Å (68 to 72° apart), 2 Na at 3.44 to 3.82 Å and 6 Rb at 3.53 to 3.89 Å"}, "lowest_mixture_of_other_formulas": [{"formula": "Rb2AgSb", "space_group": "Cmcm", "share_of_atoms": 0.5, "formation_energy_eV_per_atom": -0.466, "structure_is_by_analogy": true}, {"formula": "Rb3Ag3Sb2", "space_group": "R-3m", "share_of_atoms": 0.333, "formation_energy_eV_per_atom": -0.391, "structure_is_by_analogy": true}, {"formula": "Na3Sb", "space_group": "P6_3/mmc", "share_of_atoms": 0.167, "formation_energy_eV_per_atom": -0.56, "structure_is_from": "the Materials Project"}], "energy_above_that_mixture_meV_per_atom": 29}, "structure": {"cell": {"a": 6.447, "b": 6.161, "c": 7.113, "beta": 103.3}, "sites": [["Rb", "1a", 0, 0, 0], ["Rb", "1a", 0.3707, 0, 0.6761], ["Rb", "1b", 0.1056, 0.5, 0.3576], ["Na", "1b", 0.7384, 0.5, 0.6705], ["Ag", "2c", 0.5543, 0.2447, 0.1935], ["Sb", "1a", 0.8134, 0, 0.4631], ["Sb", "1b", 0.3323, 0.5, 0.9114]], "relaxed_in": "r²SCAN+rVV10", "before_relaxation": {"source": "a calculated one from the Open Quantum Materials Database", "space_group": "Pm", "cell": {"a": 6.702, "b": 6.321, "c": 7.007, "beta": 103.09}, "sites": [["Rb", "1a", 0, 0, 0], ["Rb", "1a", 0.3648, 0, 0.671], ["Rb", "1b", 0.0811, 0.5, 0.3596], ["Na", "1b", 0.7035, 0.5, 0.6692], ["Ag", "2c", 0.5496, 0.246, 0.1959], ["Sb", "1a", 0.8058, 0, 0.4633], ["Sb", "1b", 0.3233, 0.5, 0.9167]]}}, "notes_on_the_results": {"notes": ["No moments survive from a start with parallel spins.", "The band gap is indirect, from the zone-boundary point k = (0.5, 0, −0.5) to Γ. The least direct gap lies at Γ. Here k is in the reciprocal axes of the conventional cell."], "on_the_method": {"known_error": "On compounds with a large volume per atom in our tests, it missed measured formation enthalpies by 0.06 eV per atom and volumes by 1.7% on average. Its competing phases and elements may have used any of our builds. Put on one zero, their energies agreed within 0.13 meV per atom in nine of ten, but about one magnetic run in fifty ended in another state."}}, "run_times": {"relaxation_and_ground_state": ["The learned potential PET-MAD, first guess at the structure, which DFT may not use (8 atoms): 16 s on 4 vCPUs (AMD EPYC).", "r²SCAN+rVV10 single point, 3 runs (8 atoms): from 13 s (24 k-points) to 38 s (150 k-points) on 4 vCPUs (Intel Xeon), summing to 81 s.", "r²SCAN+rVV10 relaxation (8 atoms, 36 k-points, 7 steps): 41 s on 4 vCPUs (Intel Xeon).", "r²SCAN+rVV10 single point with band energies (8 atoms, 36 k-points, bands at 100 k-points): 12 s on 16 vCPUs (AMD EPYC).", "r²SCAN+rVV10 single point with band energies (8 atoms, 36 k-points, bands at 10 k-points): 19 s on 4 vCPUs (Intel Xeon).", "r²SCAN+rVV10+SOC single point with band energies (8 atoms, 24 k-points, bands at 14 k-points): 24 s on 16 vCPUs (Intel Xeon).", "Together these used 20 vCPU-minutes."]}}